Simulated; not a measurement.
{"formula": "Li4Ca(BO3)2", "space_group": "Pnnm", "property": "point defect", "of": {"defect": "Ca vacancy"}, "method": {"name": "HSE06 supercell at one k-point, with the atoms held where r²SCAN left them after a search in PBEsol, and corrected for its size", "program": "VASP 6.6.1, with our DFT code for the band gap and the permittivities, and pydefect 0.10.1 for the correction", "known_error": "This sort of defect wasn't checked systematically, but donors' levels deeper than 0.1 eV were 0.3 eV from measured ones on average, and anion vacancies' 0.5 eV; it binds localised holes less deeply than our study in r²SCAN, by up to 2 eV in the widest gaps."}, "notes": ["Charges from +4 to −2 were calculated, in a supercell of 104 atoms whose images lie 10.6 Å apart. There, at one mean-value k-point, away from Γ, VASP relaxed 34 defect structures with PBEsol, and then, with r²SCAN, the best at each charge that the defect held. A relaxation stops, often at its first step in the second functional, once it is predicted to gain under 4 meV more in the first or 8 meV in the second, and that gain is counted. One that runs out of steps may have up to 50 meV left. The size correction (after Kumagai and Oba) uses a static permittivity of 5.6 to 11.6 by axis.", "At a charge of 0 or above, the vacancy's holes can bond the anions around it in many ways. So further starting structures brought those anions together, or moved one towards the empty site. The most promising new structures, if any, were also relaxed in r²SCAN, and count where it finds them clearly lower. A still lower one isn't ruled out.", "Only the nearest neighbours are listed, so longer bonds may be left out.", "The remaining notes are on the crystal's structure and ground state.", "The gap in r²SCAN is typically 20 to 30% too narrow, by our tests."], "caution": "Some of these results are doubtful; see the notes after them.", "structure": {"cell": {"a": 8.055, "b": 9.211, "c": 3.464}, "sites": [["Li", "4g", 0.169, 0.4523, 0], ["Li", "4g", 0.4854, 0.8019, 0], ["Ca", "2a", 0, 0, 0], ["B", "4g", 0.2274, 0.7098, 0], ["O", "4g", 0.0711, 0.6499, 0], ["O", "4g", 0.2526, 0.8584, 0], ["O", "4g", 0.3647, 0.6188, 0]], "relaxed_in": "r²SCAN", "starting_structure": "a calculated one from the Materials Project"}, "values": {"host_band_gap_eV": 6.68, "stable_charges": null, "transition_levels": [{"charges": "+2/+1", "above_valence_band_eV": null, "below_conduction_band_eV": null}, {"charges": "+1/-1", "above_valence_band_eV": null, "below_conduction_band_eV": null}, {"charges": "-1/-2", "above_valence_band_eV": 1.36, "below_conduction_band_eV": 5.33}]}, "ground_state": {"method": "r²SCAN", "program": "our DFT code", "energy_above_hull_meV_per_atom": 0, "magnetic_order": "none"}, "notes_on_the_results": {"notes": ["VASP then ran HSE06 on five of the defect's structures and on the perfect cell, with the atoms held. Those are the states that were stable in r²SCAN or might become so, and the hybrid hasn't tested any other charge. The valence-band top is the perfect cell's highest level, moved by r²SCAN's step from its k-point to the true top, and the gap of 6.7 eV is HSE06's by our DFT code.", "As the Fermi level rises through the gap, the defect's charge seems to go from +2 to +1, then −1, then −2. (+2/+1) isn't settled, and came out 0.53 eV above the valence-band top and 6.15 eV below the conduction-band bottom. (+1/−1) isn't settled: at a charge of 0, a further hole may well be held like the one before it, but this method can't show by how much. Whatever that state's energy, the charges +1 and −1 cross 0.60 eV above the valence-band top and 6.08 eV below the conduction-band bottom, so the acceptor level is at least that deep. The charge of +1 may not be stable at all, since the state at a charge of 0 may lie lower. (−1/−2) lies 1.36 eV above the valence-band top and 5.33 eV below the conduction-band bottom.", "Counting from the valence-band top, the study from r²SCAN's energies, in the same gap, has (+2/0) not settled; (0/−1) not settled; (−1/−2) at 2.46 eV. That study's energy at a charge of −1 isn't plain r²SCAN's, whose self-interaction tends to spread a carrier. The trapped hole's energy is taken from its orbital, as calculated in the same structure without that carrier. Not all of that study's levels are settled.", "At a charge of −2, its 6 nearest O (at first 2.32 to 2.42 Å away) move about 0.15 Å outwards. At a charge of −1, with one unpaired electron and 66% of the atoms' spin on one O, its 6 nearest O (at first 2.32 to 2.42 Å away) move about 0.15 Å outwards. At a charge of +1, with one unpaired electron and 72% of the atoms' spin on one O, one O atom nearby moves 2.0 Å, and then has 1 O at 1.38 Å. At a charge of +2, one O atom nearby moves 2.2 Å, into the empty site, and then has 2 O at 1.44 to 1.55 Å.", "At a charge of +2, HSE06 leaves a force of 1.4 eV/Å, net of any in the perfect cell, on an atom, so that state might gain up to some tenths of an eV by relaxing. With self-interaction taken out, the study in r²SCAN traps a hole 2.46 eV from the valence-band top, at a charge of −1. Methods can differ by half an eV or more on such a carrier, even on one structure.", "HSE06 often makes so wide a gap too narrow, by a few tenths of an eV or, in the widest, by over 2 eV, so levels may lie further from one edge or both than is given, and one just inside the true gap may be missed."]}, "run_times": {"this_property": ["Our DFT code, r²SCAN single point (26 atoms, 40 k-points): 9 s on 4 vCPUs (Intel Xeon).", "Our DFT code, HSE06 single point with band energies (26 atoms, 24 k-points, bands at 1 k-point): 60 s on 16 vCPUs (Intel Xeon).", "Our DFT code, r²SCAN single point with band energies (26 atoms, 108 k-points, bands at 4 k-points): 11 s on 4 vCPUs (Intel Xeon).", "Our DFT code, r²SCAN DFPT Γ-point phonons, permittivity and Born charges with their ground state (26 atoms, 40 k-points, further k-points of its own for the field's response): 39 s on 16 vCPUs (AMD EPYC).", "pydefect, finite-size charge corrections, 47 runs: 2 to 7 s each on 4 vCPUs, summing to 2.1 min.", "Its runs, timed or not, include those on the perfect crystal, and the semilocal search for the defect's structures."]}}